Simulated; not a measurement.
{"series": "Ions by the loss of NCMe from MCl5(NCMe), in the gas", "what_changes": "the central atom, M", "about": "These values are gathered from the members' own records, and the series may have further members that aren't given here. A pair of members is compared in the methods that have both. The methods disagree on it if two put it in opposite orders, each by more than any stated margin, and it's otherwise too close to tell if one is within that margin. Signs are counted likewise. A percentage is null where the mean size is within the margin. Agreement between methods doesn't show that they're right.", "quantities": [{"quantity": "the threshold at 0 K of dissociative ionisation, in eV", "methods_and_checks": ["A threshold is the least energy that an electron has to bring for the parts at rest, with no barrier or resonance calculated, and a negative one means that the step gives out energy. Single points in PySCF, in a triple-zeta basis with diffuse functions (quadruple zeta for CCSD(T)), on ωB97X-D3(BJ) structures, with a shared spin–orbit shift and, unless the value is vertical, zero-point energy. A member may never have been made. Each ion has the lowest form that any start reached. Other isomers weren't searched for, and may lie lower. The check that follows covers only the members that are marked as within it. On 16 measured thresholds of dissociative ionisation (of halomethanes, three hydrides and three carbonyls), ωB97M-V is off by a mean of 0.25 eV (2.1%), which passes the limit of 3% that was set beforehand, as do its trends."], "members": [{"member": "e⁻ + NbCl5(NCMe) → NbCl5⁺ + MeCN + 2 e⁻", "ωB97M-V": 10.94, "PBE0-D3(BJ)": 10.78, "r²SCAN-D4": 10.75, "B2GP-PLYP-D3(BJ)": 10.97}, {"member": "e⁻ + TaCl5(NCMe) → TaCl5⁺ + MeCN + 2 e⁻", "ωB97M-V": 11.15, "PBE0-D3(BJ)": 10.98, "r²SCAN-D4": 10.93, "B2GP-PLYP-D3(BJ)": 11.18}, {"member": "e⁻ + WCl5(NCMe) → WCl5⁺ + MeCN + 2 e⁻", "ωB97M-V": 9.63, "PBE0-D3(BJ)": 9.4, "r²SCAN-D4": 9.19, "B2GP-PLYP-D3(BJ)": 9.32}], "agreement": {"margin": 0.05, "all methods": {"on_each_member's_sign": {"agree": 3, "disagree": 0}, "on_each_pair's_order": {"agree": 3, "disagree": 0}}, "PBE0-D3(BJ) against ωB97M-V": {"on_each_member's_sign": {"agree": 3, "disagree": 0}, "on_each_pair's_order": {"agree": 3, "disagree": 0}, "mean_difference": -0.187, "mean_absolute_difference_as_percent_of_the_mean_size": 1.8, "mean_absolute_difference_in_changes_between_members_as_percent_of_their_mean_size": 4.6}, "r²SCAN-D4 against ωB97M-V": {"on_each_member's_sign": {"agree": 3, "disagree": 0}, "on_each_pair's_order": {"agree": 3, "disagree": 0}, "mean_difference": -0.283, "mean_absolute_difference_as_percent_of_the_mean_size": 2.7, "mean_absolute_difference_in_changes_between_members_as_percent_of_their_mean_size": 16.4}, "B2GP-PLYP-D3(BJ) against ωB97M-V": {"on_each_member's_sign": {"agree": 3, "disagree": 0}, "on_each_pair's_order": {"agree": 3, "disagree": 0}, "mean_difference": -0.0833, "mean_absolute_difference_as_percent_of_the_mean_size": 1.2, "mean_absolute_difference_in_changes_between_members_as_percent_of_their_mean_size": 22.4}}}, {"quantity": "the threshold at 0 K of dissociative attachment, with the electron on what remains, in eV", "methods_and_checks": ["A threshold is the least energy that an electron has to bring for the parts at rest, with no barrier or resonance calculated, and a negative one means that the step gives out energy. Single points in PySCF, in a triple-zeta basis with diffuse functions (quadruple zeta for CCSD(T)), on ωB97X-D3(BJ) structures, with a shared spin–orbit shift and, unless the value is vertical, zero-point energy. A member may never have been made. Each ion has the lowest form that any start reached. Other isomers weren't searched for, and may lie lower. Thresholds of attachment aren't checked against measurements."], "members": [{"member": "e⁻ + NbCl5(NCMe) → NbCl5⁻ + MeCN", "ωB97M-V": -2.67, "PBE0-D3(BJ)": -2.41, "r²SCAN-D4": -2.21, "B2GP-PLYP-D3(BJ)": -2.25}, {"member": "e⁻ + TaCl5(NCMe) → TaCl5⁻ + MeCN", "ωB97M-V": -1.88, "PBE0-D3(BJ)": -1.64, "r²SCAN-D4": -1.5, "B2GP-PLYP-D3(BJ)": -1.53}, {"member": "e⁻ + WCl5(NCMe) → WCl5⁻ + MeCN", "note": "ωB97M-V lies 0.32 eV outside the other functionals' range for this value, so the main value is unsure. In smaller compounds of transition metals where it did so, CCSD(T) usually lay towards the others.", "ωB97M-V": -2.76, "PBE0-D3(BJ)": -2.45, "r²SCAN-D4": -2.27, "B2GP-PLYP-D3(BJ)": -2.36}], "agreement": {"margin": 0.05, "all methods": {"on_each_member's_sign": {"agree": 3, "disagree": 0}, "on_each_pair's_order": {"agree": 2, "disagree": 0, "too_close_to_tell": 1}}, "PBE0-D3(BJ) against ωB97M-V": {"on_each_member's_sign": {"agree": 3, "disagree": 0}, "on_each_pair's_order": {"agree": 2, "disagree": 0, "too_close_to_tell": 1}, "mean_difference": 0.27, "mean_absolute_difference_as_percent_of_the_mean_size": 11.1, "mean_absolute_difference_in_changes_between_members_as_percent_of_their_mean_size": 8.0}, "r²SCAN-D4 against ωB97M-V": {"on_each_member's_sign": {"agree": 3, "disagree": 0}, "on_each_pair's_order": {"agree": 3, "disagree": 0}, "mean_difference": 0.443, "mean_absolute_difference_as_percent_of_the_mean_size": 18.2, "mean_absolute_difference_in_changes_between_members_as_percent_of_their_mean_size": 12.5}, "B2GP-PLYP-D3(BJ) against ωB97M-V": {"on_each_member's_sign": {"agree": 3, "disagree": 0}, "on_each_pair's_order": {"agree": 3, "disagree": 0}, "mean_difference": 0.39, "mean_absolute_difference_as_percent_of_the_mean_size": 16.0, "mean_absolute_difference_in_changes_between_members_as_percent_of_their_mean_size": 8.0}}}]}